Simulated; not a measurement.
{"formula": "C6H6N2O4S", "space_group": "P2_1", "property": "spin–orbit splittings at the band edges", "method": {"name": "r²SCAN with spin–orbit coupling", "program": "dft", "known_error": "In our tests on 11 semiconductors with no atom heavier than tellurium, r²SCAN's split-off energies were typically 5% under the measured ones (in Carrier and Wei, arXiv:cond-mat/0403409), while its gaps are usually too narrow, and its spin splittings have had only one test against measurement (Sakano et al., arXiv:1205.3005)."}, "notes": ["The bands, and so the gap, were made self-consistent with spin–orbit coupling, with no atom moved.", "Coordinates of k are in the reciprocal axes of the conventional cell.", "The remaining notes are on the crystal's structure and ground state.", "In a crystal of molecules, the gap in r²SCAN+rVV10 was typically 35 to 45% narrower than by G₀W₀ in our tests."], "values": {"r²SCAN_gap_without_the_coupling_eV": 3.23, "r²SCAN_gap_with_the_coupling_eV": 3.23, "valence_top_at": "zone-boundary point k = (0, 0, 0.5)", "conduction_bottom_at": "zone-boundary point k = (0, 0, 0.5)", "valence_spin_splitting_meV": 0, "valence_spin_splitting_coefficient_α_eV_Å": "under 0.05", "conduction_spin_splitting_meV": 0, "conduction_spin_splitting_coefficient_α_eV_Å": "under 0.05"}, "structure": {"cell": {"a": 6.777, "b": 7.993, "c": 7.457, "beta": 108.54}, "sites": [["C", "2a", 0.0283, 0, 0.2886], ["C", "2a", 0.084, 0.3004, 0.31], ["C", "2a", 0.1027, 0.8185, 0.8348], ["C", "2a", 0.1473, 0.1391, 0.37], ["C", "2a", 0.1587, 0.5233, 0.8564], ["C", "2a", 0.2259, 0.6835, 0.9198], ["H", "2a", 0.0806, 0.875, 0.3372], ["H", "2a", 0.1747, 0.4094, 0.3725], ["H", "2a", 0.2526, 0.4155, 0.9186], ["H", "2a", 0.3706, 0.7043, 0.0323], ["H", "2a", 0.4122, 0.7193, 0.6122], ["H", "2a", 0.4456, 0.5061, 0.6421], ["O", "2a", 0.0649, 0.1056, 0.8135], ["O", "2a", 0.3331, 0.0055, 0.0295], ["O", "2a", 0.3913, 0.9527, 0.6346], ["O", "2a", 0.4296, 0.2608, 0.6638], ["N", "2a", 0.172, -0.0113, 0.8971], ["N", "2a", 0.4312, 0.6069, 0.5551], ["S", "2a", 0.3917, 0.1134, 0.547]], "relaxed_in": "r²SCAN+rVV10", "starting_structure": "one from the Crystallography Open Database, whose cell is measured, but whose atoms' places may be assumed or poorly refined"}, "ground_state": {"method": "r²SCAN+rVV10", "program": "dft", "energy_above_hull_meV_per_atom": 393, "magnetic_order": "none"}, "notes_on_the_results": {"notes": ["Without the coupling, neither edge is a threefold level that lies clear of the other bands, so no split-off energy is given.", "Spins at the valence edge: the band's two branches lie within 1 meV of each other. Near the zone-boundary point k = (0, 0, 0.5) they have no splitting that is linear in k, or one with a coefficient under 0.05 eV Å.", "Spins at the conduction edge: the band's two branches lie within 1 meV of each other. Near the zone-boundary point k = (0, 0, 0.5) they have no splitting that is linear in k, or one with a coefficient under 0.05 eV Å.", "The remaining notes are on the crystal's structure and ground state.", "Its volume ends 7% smaller than in the measured structure from which it began. The calculation leaves out thermal and zero-point expansion."]}, "run_times": {"this_property": ["r²SCAN single point (38 atoms, 24 k-points): 15 s on 4 vCPUs (AMD EPYC).", "r²SCAN single point (38 atoms, 120 k-points): 19 s on 16 vCPUs (AMD EPYC).", "r²SCAN single point with band energies, 3 runs (38 atoms, 24 k-points): from 9 s (bands at 16 k-points) to 22 s (bands at 73 k-points) on 16 vCPUs (AMD EPYC), summing to 41 s.", "r²SCAN+SOC single point with band energies (38 atoms, 24 k-points, with a search for the band edges over many further k-points): 95 s on 16 vCPUs (AMD EPYC).", "Together these used 42 vCPU-minutes."]}}